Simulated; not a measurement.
{"formula": "La2WO6", "space_group": "Pbca", "property": "Bader charges", "method": {"name": "r²SCAN, with Bader's analysis of the density", "program": "our DFT code", "known_error": "In our tests on over 100 crystals, our DFT code's and VASP's mean charges of an element differed by 0.01 e in the median, and by about 0.3 e at most, in perchlorates, where our DFT code's match a calculation with all the electrons."}, "notes": ["Sites are numbered by element in the order of the structure's list, and are given only where an element's atoms differ by 0.05 e or more.", "A Bader charge is not an oxidation state: in a salt it's usually smaller, and in an alloy it also counts how the atoms share the space.", "Our own script averages the atoms' charges, and gives any maximum of the density on a bond between two like atoms of a non-metal or metalloid to those atoms.", "The values leave out spin–orbit coupling.", "The remaining notes are on the crystal's structure and ground state.", "In a wide-gap oxide of Ti, V, Nb, Ta, Mo or W, the gap in r²SCAN is typically 0 to 15% below the measured edge of absorption, by our tests."], "values": {"mean_charges_e": {"La": 2.19, "W": 3.09, "O": -1.25}, "charges_of_unlike_sites_e": {"O1": -1.18, "O2": -1.14, "O3": -1.23, "O4": -1.3, "O5": -1.28, "O6": -1.34}, "mean_basin_volumes_Å3": {"La": 18.4, "W": 9.0, "O": 14.1}}, "structure": {"cell": {"a": 5.716, "b": 16.141, "c": 11.312}, "sites": [["La", "8c", 0.0601, 0.238, 0.1366], ["La", "8c", 0.0891, 0.0639, 0.3621], ["W", "8c", 0.0931, 0.1213, 0.8756], ["O", "8c", 0.0734, 0.0221, 0.7953], ["O", "8c", 0.0969, 0.6075, 0.5], ["O", "8c", 0.1309, 0.5865, 0.9492], ["O", "8c", 0.1584, 0.6643, 0.7333], ["O", "8c", 0.1435, 0.2358, 0.9206], ["O", "8c", 0.1815, 0.6484, 0.2359]], "relaxed_in": "r²SCAN", "starting_structure": "a calculated one from the Alexandria database"}, "ground_state": {"method": "r²SCAN", "program": "our DFT code", "energy_above_hull_meV_per_atom": 12, "magnetic_order": "none"}, "notes_on_the_results": {"notes": ["The remaining notes are on the crystal's structure and ground state.", "The crystal lies 12 meV per atom above another structure of this formula, one from the Materials Project in space group P2_12_12_1."]}, "run_times": {"this_property": ["Our DFT code, r²SCAN single point with Bader charges (72 atoms, 40 k-points): 93 s on 16 vCPUs (Intel Xeon)."]}}